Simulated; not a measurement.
{"material": "amorphous As₂₅In₅Se₇₀", "family": "selector and phase-change alloys", "design": {"base": "Se", "second": "As", "second_percent": 25, "third": "In", "third_percent": 5, "fourth": null, "fourth_percent": 0}, "nominal_atomic_percent": {"As": 25.0, "In": 5.0, "Se": 70.0}, "method": "One cell of this glass, which learned potentials quenched from the melt and DFT then relaxed. One cell's values scatter about the glass's. The melts were cooled under a load, which was chosen to bring six trial glasses near their measured densities. So fast a quench leaves more disorder than a real glass has, and the composition may really crystallise or unmix. VASP then calculated the cells in r²SCAN+rVV10 at one k-point, without spin. A cell counts as relaxed if no force is over 0.15 eV/Å. A learned potential proposes how the ions follow a strain or a field, and directions in which it slides are pinned. That can leave one cell's modulus a fifth too high. The moduli are Voigt's averages, an upper bound. Neighbours are counted within 0.4 Å of the sum of their covalent radii but not across four-membered rings, and their means are over the atoms. The mean bond length averages each kind of bond's median. The formation energy is from the elements' crystals and molecules, whose runs had their own cutoff and k-meshes, with no correction. The electrons' responses are plain r²SCAN's. The spectrum is of independent electrons on a finer mesh, with the empty bands raised by HSE06's shift. Tauc's line is fitted where α is 100,000 to 400,000 per cm. The index is at 1550 nm, from that spectrum alone. The index leaves out the defects' absorption, below the Tauc gap or under 0.25 eV in r²SCAN. A nearly gapless cell's index can be a fifth from the others'.", "check_against_measurements": {"summary": "Against measurements on chalcogenide films and glasses, this method's mean error, and its root-mean-square error in a change, were: density 3% low and 4% (32 cases, and 1 with no value); Young's modulus 14% low and 20% (32 cases); index 7% high and 11% (18 cases); dielectric constant κ 4% high and 24% (8 cases, and 2 with no value); Tauc gap 22% low and 29% (27 cases). Over amorphous materials of all sorts, they were 1% high and 2% for 50 bond lengths, and 1% high and 13% for 53 coordination numbers. Between like materials the Tauc gap did no better than predicting no change. There were too few cases to judge dielectric constant κ. No formation energy or thermal conductivity was compared.", "properties": {"density": {"bar": "met", "least_change_taken_as_resolved": "10%"}, "Young's modulus": {"bar": "missed, with an error in a change of 20%, against a bar of 13% and 44% for predicting no change", "least_change_taken_as_resolved": "22%"}, "refractive index": {"bar": "missed, with an error in a change of 11%, against a bar of 3.5% and 22% for predicting no change", "least_change_taken_as_resolved": "13%"}, "mean bond length": {"bar": "missed, with an error in a change of 2.7% among films, against a bar of 2% and 22% for predicting no change", "least_change_taken_as_resolved": "4%"}, "mean coordination number": {"bar": "missed, with an error in a change of 13% (15% among films), against a bar of 10% and 69% for predicting no change", "least_change_taken_as_resolved": "17%"}}, "failed": {"Tauc gap, between like materials": "an error in a change of 29%, against a bar of 9% and 24% for predicting no change"}}, "atoms_in_the_cell": {"As": 25, "In": 5, "Se": 70}, "density_g_per_cm3": 4.531, "youngs_modulus_gpa": 14.886, "mean_coordination": 2.44, "mean_bond_length_angstrom": 2.459, "formation_energy_ev_per_atom": -0.06, "refractive_index": 2.849, "tauc_gap_ev": 1.571, "bulk_modulus_gpa": 13.151, "shear_modulus_gpa": 5.676, "hse06_gap_between_levels_at_gamma_ev": 0.271, "failures": ["It gave no response to a field. Its gap in r²SCAN is under 0.25 eV, which is too narrow for a finite field."], "structure_from_the_learned_potential": {"cubic_cell_side_angstrom": 14.252, "positions_angstrom": {"As": [[14.185, 0.609, 1.63], [9.415, 10.174, 13.183], [6.494, 11.503, 6.668], [5.63, 14.191, 4.934], [14.027, 3.682, 10.708], [4.154, 6.893, 6.196], [8.873, 9.83, 8.284], [2.59, 10.458, 11.562], [8.651, 5.03, 3.509], [9.243, 3.731, 14.175], [4.072, 6.352, 3.714], [5.835, 9.509, 3.834], [6.555, 4.583, 6.541], [7.978, 0.164, 7.592], [0.658, 12.588, 13.142], [13.167, 13.175, 5.446], [12.049, 6.613, 12.094], [13.188, 10.285, 8.041], [6.412, 6.889, 12.087], [3.222, 7.12, 10.328], [6.625, 2.961, 11.527], [9.241, 7.545, 1.185], [11.491, 1.649, 6.683], [2.053, 3.853, 2.328], [11.8, 7.404, 4.129]], "In": [[9.281, 13.08, 10.657], [1.617, 6.008, 13.913], [10.428, 2.742, 11.081], [2.308, 13.891, 4.518], [11.286, 0.594, 13.719]], "Se": [[8.698, 1.489, 13.56], [9.31, 3.087, 2.224], [7.208, 0.145, 9.826], [3.515, 7.511, 12.63], [14.012, 9.0, 9.89], [2.756, 0.896, 7.815], [3.616, 1.416, 10.795], [11.66, 8.71, 6.951], [13.662, 13.297, 7.938], [12.188, 5.669, 2.45], [2.967, 13.033, 6.933], [0.037, 0.904, 4.799], [1.5, 3.983, 8.975], [4.896, 11.093, 11.671], [5.605, 11.68, 2.718], [8.325, 9.252, 11.214], [3.93, 8.571, 2.706], [7.586, 0.388, 3.564], [10.326, 11.681, 8.763], [5.574, 6.692, 9.839], [5.38, 13.725, 0.027], [4.847, 11.477, 13.983], [3.572, 2.319, 13.052], [2.107, 12.106, 2.668], [11.914, 1.076, 1.99], [7.805, 9.348, 0.553], [12.125, 3.866, 9.345], [0.37, 1.062, 8.409], [11.829, 8.675, 10.799], [10.024, 8.719, 3.148], [8.715, 6.884, 11.2], [12.809, 11.518, 12.579], [10.902, 13.989, 5.37], [3.215, 0.46, 0.098], [0.877, 8.791, 4.828], [2.925, 9.445, 9.413], [8.248, 12.207, 12.853], [13.275, 9.201, 3.471], [12.842, 3.987, 3.969], [6.548, 7.026, 6.201], [14.23, 0.644, 13.339], [12.476, 7.639, 0.035], [0.444, 8.331, 14.217], [0.854, 10.398, 6.524], [8.478, 10.422, 5.899], [11.931, 6.632, 7.982], [11.405, 0.331, 11.023], [6.018, 1.35, 6.85], [6.644, 10.589, 8.853], [4.711, 3.347, 10.033], [14.098, 12.446, 1.981], [6.181, 4.731, 13.114], [7.843, 12.389, 2.844], [0.067, 6.026, 11.472], [6.767, 3.773, 4.26], [8.333, 4.062, 10.284], [13.994, 6.332, 6.736], [9.411, 2.161, 7.754], [4.652, 10.12, 5.839], [1.534, 12.569, 10.872], [1.722, 5.857, 3.767], [11.651, 12.27, 0.19], [3.688, 4.872, 0.946], [0.278, 3.975, 0.751], [4.082, 1.416, 3.916], [4.144, 4.486, 6.548], [11.562, 3.544, 13.352], [0.315, 4.118, 6.942], [10.958, 3.632, 5.382], [7.331, 6.335, 1.972]]}}, "structure_relaxed_by_dft": {"cubic_cell_side_angstrom": 14.297, "positions_angstrom": {"As": [[14.158, 0.386, 1.673], [9.408, 10.345, 12.999], [6.701, 11.538, 6.328], [5.54, 0.072, 5.02], [14.096, 3.506, 10.626], [4.28, 7.033, 5.956], [8.86, 9.879, 8.284], [2.796, 10.608, 11.607], [8.693, 5.189, 3.536], [9.33, 3.914, 14.242], [4.143, 6.454, 3.416], [5.743, 9.657, 3.5], [6.61, 4.677, 6.611], [7.949, 0.307, 7.591], [0.632, 12.384, 13.179], [13.053, 13.162, 5.514], [12.102, 5.87, 12.381], [13.305, 10.297, 8.125], [6.528, 6.948, 12.312], [3.285, 7.031, 10.608], [6.712, 3.03, 11.597], [9.37, 7.744, 1.093], [11.476, 1.675, 6.624], [2.121, 3.702, 2.538], [11.886, 7.399, 4.017]], "In": [[9.289, 13.184, 10.567], [1.743, 5.873, 14.167], [10.458, 2.648, 11.248], [2.231, 13.909, 4.605], [11.27, 0.07, 13.799]], "Se": [[8.919, 1.658, 13.542], [9.186, 3.211, 2.192], [7.212, 0.264, 9.846], [3.56, 7.497, 12.91], [14.026, 8.772, 9.907], [2.7, 0.912, 7.926], [3.795, 1.466, 10.861], [11.662, 8.881, 6.925], [13.614, 13.361, 7.992], [12.162, 5.617, 2.377], [2.914, 13.087, 7.062], [14.191, 0.801, 4.771], [1.529, 4.086, 8.942], [4.975, 11.592, 11.412], [5.415, 11.851, 2.502], [8.008, 9.437, 11.208], [3.816, 8.654, 2.447], [7.453, 0.437, 3.569], [10.398, 11.672, 8.823], [5.664, 6.727, 10.079], [5.36, 14.046, 14.241], [5.045, 11.78, 13.776], [3.154, 2.39, 13.012], [2.173, 12.187, 2.659], [11.92, 1.081, 1.856], [7.998, 9.621, 0.542], [12.102, 3.954, 9.435], [0.279, 1.106, 8.364], [11.82, 8.14, 10.328], [10.42, 8.959, 2.903], [8.793, 7.199, 11.331], [12.834, 11.258, 12.675], [10.808, 14.028, 5.407], [3.123, 0.531, 0.112], [1.019, 8.485, 5.198], [2.832, 9.258, 9.609], [8.44, 12.517, 12.931], [13.701, 8.942, 3.547], [12.81, 4.141, 4.122], [6.635, 7.123, 6.24], [14.152, 0.362, 13.428], [12.438, 7.508, 14.189], [0.392, 8.135, 14.077], [0.912, 10.383, 6.593], [8.685, 10.316, 5.838], [11.554, 6.831, 8.248], [11.505, 0.265, 11.094], [5.997, 1.538, 6.878], [6.666, 10.837, 8.627], [4.766, 3.521, 10.182], [14.16, 12.235, 2.013], [6.378, 4.722, 13.3], [7.684, 12.448, 3.024], [0.117, 5.704, 11.707], [6.77, 3.962, 4.278], [8.479, 4.171, 10.458], [13.803, 6.592, 7.048], [9.507, 2.149, 7.917], [4.774, 10.108, 5.658], [1.346, 12.41, 10.851], [1.814, 5.922, 3.601], [11.653, 11.864, 0.306], [3.865, 4.495, 1.091], [0.456, 3.76, 0.847], [3.931, 1.512, 4.034], [4.208, 4.67, 6.588], [11.824, 3.652, 13.49], [0.251, 4.415, 6.994], [10.88, 3.736, 5.471], [7.448, 6.609, 2.019]]}}, "run_times": ["melt and quench on a learned NEP in LAMMPS, and an anneal on PET-MAD-S 1.6, 6 runs (100 atoms): 1,077 to 1,416 s each on 4 vCPUs (AMD EPYC).", "r²SCAN+rVV10 relaxation in VASP, 6 runs (100 atoms): 458 to 2,667 s each on 16 vCPUs (AMD EPYC, Intel Xeon).", "r²SCAN response to a field in VASP, with no result, 3 runs: 102 to 257 s each on 16 vCPUs (AMD EPYC).", "r²SCAN+rVV10 elastic constants in VASP, 6 runs (100 atoms): 672 to 1,582 s each on 16 vCPUs (AMD EPYC, Intel Xeon).", "HSE06 levels in VASP, 4 runs (100 atoms): 213 to 407 s each on 16 vCPUs (AMD EPYC).", "r²SCAN optical spectrum in VASP, 4 runs (100 atoms): 475 to 1,407 s each on 16 vCPUs (AMD EPYC, Intel Xeon).", "r²SCAN response to a field in VASP (100 atoms): 1,444 s on 16 vCPUs (AMD EPYC).", "r²SCAN+rVV10 force constants in VASP (100 atoms): 468 s on 16 vCPUs (Intel Xeon)."]}